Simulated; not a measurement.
{"formula": "Cs5Sr", "space_group": "Cmmm", "property": "magnetic ground state among collinear orders", "method": {"name": "r²SCAN", "program": "dft", "known_error": "On metals with no moment on V to Ni or in an f shell in our tests, it told rightly whether a magnet has a net moment or is an antiferromagnet in 4 of 7, gave moments to 7 of 18 that have no magnetic order, and made weak magnets' moments several times too large. Its competing phases and elements may have used any of our builds. Put on one zero, their energies agreed within 0.13 meV per atom in nine of ten, but about one magnetic run in fifty ended in another state."}, "notes": ["The moments are spins alone, and a site's is that within a sphere whose radius is about 0.4 of its atom's shortest bond.", "The polarisation is averaged over about 0.1 eV."], "caution": "Some of these results are doubtful; see the notes after them.", "values": {"magnetic_order": "ferromagnetic", "kind_of_order_is_decided_in_this_method": false, "net_moment_μB_per_formula_unit": 0.22, "magnetisation_T": 0.004, "site_moments_μB": {"Sr": 0.05}, "spin_polarisation_at_fermi_level_percent": 10, "list_of_orders": [{"order": "parallel spins", "energy_meV_per_magnetic_atom": 0}, {"order": "no moments", "energy_meV_per_magnetic_atom": 148}]}, "structure": {"cell": {"a": 7.489, "b": 22.998, "c": 7.328}, "sites": [["Cs", "2a", 0, 0, 0], ["Cs", "4i", 0, 0.3424, 0], ["Cs", "4j", 0, 0.155, 0.5], ["Sr", "2c", 0.5, 0, 0.5]], "relaxed_in": "r²SCAN", "starting_structure": "a calculated one from the Alexandria database"}, "ground_state": {"method": "r²SCAN", "program": "dft", "energy_above_hull_meV_per_atom": 75}, "notes_on_the_results": {"notes": ["A rougher run with slight opposed spins ended close enough in energy to parallel spins that those may not be the lowest, so the kind of order isn't decided.", "By their coarse meshes of k-points, the list's energies can be several meV off.", "The crystal's relaxation moved far from the starting structure.", "DFT often gives a metal weak moments that the real one lacks, so this one's may not be real.", "This is the lowest state found from six collinear starts. The list's distances and energies, per Sr, are from rougher runs with fewer k-points, on the structure to which parallel spins first relaxed. With the two compared states relaxed and with the full k-points, the best other state lies 141 meV per Sr higher. Most of the moment lies outside the spheres of the atoms that count as magnetic, so these energies aren't couplings between those atoms' spins. One rougher run, whose opposed spins are slight within the atomic spheres, ended 58 meV per Sr above parallel spins, and isn't counted among the other states. So parallel spins may lead by less or not at all."]}}